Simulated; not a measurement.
{"formula": "La4Ti3O12", "space_group": "R-3", "property": "vacancy", "of": {"defect": "O vacancy", "site": ["O", "18f", -0.001, 0.4408, 0.2921], "charge": 0}, "method": {"name": "r²SCAN supercell, relaxed in a fixed cell", "program": "dft", "known_error": "In 25 pure metals the vacancy's energy was 0.3 eV from the measured one on average and up to 1.1 eV off, and O's in twelve oxides 0.8 eV and up to 1.9; no alloy or metallic compound was checked, and of magnetic compounds only two oxides, whose O vacancies were 0.3 and 0.9 eV too high."}, "notes": ["It is in a supercell of 76 atoms that repeats every 10.8 Å.", "In the compound the chemical potential of O is at most its element's, and wherever it is lower, the vacancy costs less by as much.", "Only the neutral defect was calculated, though in a crystal with a gap a charged one may cost less.", "An element's sites are numbered in the order in which the structure lists them.", "The remaining notes are on the crystal's structure and ground state.", "In a wide-gap oxide of Ti, V, Nb, Ta, Mo or W, the gap in r²SCAN is typically 0 to 15% below the measured edge of absorption, by our tests."], "values": {"formation_energy_with_its_atom_put_in_its_element_eV": 6.06, "the_same_with_no_atom_moved_eV": 6.26, "element_as": "O₂ molecules", "change_of_net_moment_muB": 0.0}, "structure": {"cell": {"a": 5.562, "c": 26.213}, "sites": [["La", "6c", 0, 0, 0.134], ["La", "6c", 0, 0, 0.2877], ["Ti", "3a", 0, 0, 0], ["Ti", "6c", 0, 0, 0.4245], ["O", "18f", -0.001, 0.4408, 0.2921], ["O", "18f", 0.0057, 0.5698, 0.8778]], "relaxed_in": "r²SCAN", "starting_structure": "a measured one from the Crystallography Open Database"}, "ground_state": {"method": "r²SCAN", "program": "dft", "energy_above_hull_meV_per_atom": 9, "magnetic_order": "none"}, "notes_on_the_results": {"notes": ["Of the sites that DFT relaxed, the cheapest is O1.", "Relaxing moves the nearest atoms: 2 Ti by 0.04 Å outwards on average.", "The crystal's gap in r²SCAN is 3.44 eV, and the vacancy leaves 2.0 electrons in it, about 2.8 eV above the valence band.", "A learned potential (PET-OMat) gave DFT its first guesses. It also pushed the atoms around this vacancy to look for other minima, and the lowest that it reached in that way led DFT to the same energy as another starting structure. Also relaxed: O2, 0.06 eV higher (its largest move is O's 0.29 Å and its highest filled level lies about 3.3 eV above the valence band)."]}, "run_times": {"this_property": ["The learned potential PET-OMat, relaxations of a supercell with a vacancy (75 atoms, 2 defect positions): 78 s on 16 vCPUs (AMD EPYC).", "r²SCAN relaxation in a fixed cell, 6 runs (9 k-points): from 41 s (76 atoms, 5 steps) to 3.9 min (75 atoms, spin-polarised, 13 steps) on 16 vCPUs (AMD EPYC), summing to 12 min.", "r²SCAN single point, 11 runs (75 atoms): from 22 s (9 k-points) to 1.7 min (16 k-points, spin-polarised) on 16 vCPUs (AMD EPYC), summing to 14 min.", "r²SCAN single point, 2 runs (19 atoms): 8 s (36 k-points) and 10 s (64 k-points) on 4 vCPUs (AMD EPYC).", "Together these used 7.6 vCPU-hours.", "Its runs, timed or not, include those on the perfect crystal, but not any shared ones behind its element's energy."]}}